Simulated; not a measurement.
{"formula": "ZnGaAsS", "space_group": "R3m", "property": "elastic stiffness", "method": {"name": "r²SCAN, from the stresses under strains of about 1% with the atoms relaxed, at 0 K", "program": "dft", "known_error": "In our tests of r²SCAN on semiconductors and insulators without moments, the bulk modulus was typically 6% from the measured one (167 crystals), and the shear modulus 4%, mostly too high (57)."}, "notes": ["The constants are the independent ones, in Voigt's notation, with x along a and y in the plane of a and b.", "The first three moduli are a polycrystal's, as Hill's means of Reuss's and Voigt's bounds, and they give the sound speeds and the Debye temperature. The hydrostatic bulk modulus is a single crystal's, in the limit of zero pressure. The minimum conductivity is Cahill's estimate of what vibrations alone would carry in the same solid fully disordered, at high temperature, and isn't the crystal's.", "An elastically stable crystal can still have unstable vibrations.", "The remaining notes are on the crystal's structure and ground state.", "The gap in r²SCAN is typically 20 to 30% too narrow, by our tests."], "structure": {"cell": {"a": 3.922, "c": 19.163}, "sites": [["Zn", "3a", 0, 0, 0], ["Ga", "3a", 0, 0, 0.4974], ["As", "3a", 0, 0, 0.8732], ["S", "3a", 0, 0, 0.3748]], "relaxed_in": "r²SCAN", "starting_structure": "a calculated one, made by putting other elements into a structure from the Materials Project or the Crystallography Open Database and relaxing it with the learned potential PET-OMat"}, "values": {"bulk_modulus_GPa": 73.8, "shear_modulus_GPa": 42.0, "young_modulus_GPa": 106, "poisson_ratio": 0.26, "elastically_stable": true, "elastic_constants_GPa": {"C11": 139, "C12": 45.2, "C13": 36.6, "C33": 148, "C44": 35.9, "C14": -12.8}, "density_g_per_cm3": 4.72, "hydrostatic_bulk_modulus_GPa": 73.8, "bulk_modulus_bounds_GPa": [73.8, 73.8], "shear_modulus_bounds_GPa": [39.5, 44.4], "universal_anisotropy_index": 0.61, "bulk_over_shear_modulus": 1.76, "young_moduli_along_x_y_z_GPa": [113, 113, 134], "linear_compressibilities_along_x_y_z_per_TPa": [4.52, 4.52, 4.5], "longitudinal_sound_speed_km_per_s": 5.24, "transverse_sound_speed_km_per_s": 2.98, "mean_sound_speed_km_per_s": 3.31, "debye_temperature_K": 356, "minimum_lattice_thermal_conductivity_W_per_m_K": 0.81}, "ground_state": {"method": "r²SCAN", "program": "dft", "energy_above_hull_meV_per_atom": 40, "magnetic_order": "none"}, "run_times": {"this_property": ["r²SCAN relaxation in a fixed cell for the elastic constants, 4 runs (4 atoms, 256 k-points): from 16 s to 21 s (both of those: 3 steps) on 4 vCPUs (AMD EPYC), summing to 78 s."]}}